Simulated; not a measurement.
{"material": "GaN with Mg on 16.7% of the cation sites and Ti on 16.7% of the cation sites, stress-free", "series": ["GaN with n Mg on cation sites and n Ti on cation sites, in a cell of 48 formula units, stress-free: the number n changes", "GaN with 8 X on cation sites and 8 Ti on cation sites, in a cell of 48 formula units, stress-free: the element X changes", "GaN with 8 Mg on cation sites and 8 X on cation sites, in a cell of 48 formula units, stress-free: the element X changes"], "method": "Plane-wave PAW DFT in our DFT code, with static nuclei, in a neutral periodic cell of 48 formula units, Ga32Mg8Ti8N48. Structures were searched with the learned potential PET-MAD, which also proposed the steps, and relaxed on r²SCAN+rVV10's forces at the k-point (¼, ¼, ¼). Values in r²SCAN, PBEsol and LDA are each relaxed again in that functional, on its own lattice, and HSE06's are single points on the r²SCAN+rVV10 structures. Energies, gaps and charges are taken on four k-points that include Γ, after a search for lower electronic states, which also tries spin in the main method, and in the others if the gap is narrow. A gap is between the last filled and the first empty level there, a defect's included. The smooth cutoff is centred at 570 eV, or 510 eV in HSE06. The cell's size and c/a are free, and it keeps its hexagonal or cubic shape. The cations are in one fixed quasi-random arrangement. Coordinations are Hoppe's effective ones, with their weighted bond lengths. The layered structure is the wurtzite's own cell, relaxed with each column's mean buckling held at zero, so it needn't be a minimum. Rock salt and zinc blende have a quasi-random arrangement of their own. Two cells' levels are lined up by the mean electrostatic potential at their N atoms. There is no vibrational, surface or interface energy.", "known_errors": ["The checks against measurements give mean differences, for r²SCAN+rVV10 unless another method is named. Our marks were set beforehand. A value's is in brackets, and changes between compositions or stresses have to be within 50% of their size, with 80% going the right way.", "The lattice constant a, against AlScN and GaScN films: 0.8% off on 13 values (mark 1%); the changes are 31% off; 9 of 9 go the right way. This met our marks.", "The ratio c/a, against AlScN, AlBN, GaScN and ZnMgO films: 0.9% off on 20 values (mark 1.5%); the changes are 33% off; 12 of 12 go the right way. This met our marks.", "The HSE06 gap, against AlScN, AlBN, AlYN and ZnMgO films: 12% off on 13 values (mark 10%); the changes are 39% off; 7 of 8 go the right way. This missed our marks.", "The dopant's share past which rock salt is lower than wurtzite, against where it first appears in films: 33% off on 4 values (mark 25%). This missed our marks. It's 49% against 35 to 40% in AlScN, 37% against 58% in ZnMgO, and 19% against 30% in AlCrN.", "Other dopants weren't checked, nor the effects of vacancies or strain.", "VASP's r²SCAN+rVV10 differs by 1% on 7 energies (of 339 meV per formula unit on average).", "In undoped crystals, on 33 energies (of 350 meV per formula unit on average), the differences from the RPA are 3% for r²SCAN+rVV10, 5% for r²SCAN, 9% for PBEsol, 6% for LDA and 4% for HSE06.", "A doped cell's stress-free phases are searched twice, the second time harder. So a lower form may remain.", "Another quasi-random arrangement of the dopants changed 36 energies between phases by 5% on average, and 27 meV per formula unit at most."], "energy_over_the_wurtzite_phase_meV_per_formula_unit": {"layered hexagonal (held flat)": {"r²SCAN+rVV10": 248.3, "r²SCAN": 259.6, "PBEsol": 231.6, "LDA": 233.0, "HSE06": 259.4, "methods_agree_on_the_sign": "yes"}, "rock salt": {"r²SCAN+rVV10": 435.7, "r²SCAN": 490.1, "PBEsol": 410.1, "LDA": 403.4, "HSE06": 497.6, "methods_agree_on_the_sign": "yes"}, "zinc blende": {"r²SCAN+rVV10": 15.9, "r²SCAN": 16.3, "PBEsol": 13.2, "LDA": 11.9, "HSE06": 20.4, "methods_agree_on_the_sign": "yes"}}, "lowest_of_these": {"r²SCAN+rVV10": "wurtzite", "r²SCAN": "wurtzite", "PBEsol": "wurtzite", "LDA": "wurtzite", "HSE06": "wurtzite"}, "changes": {"from": "GaN, stress-free", "the layered hexagonal (held flat) phase's energy over the wurtzite phase's, in meV per formula unit": {"r²SCAN+rVV10": -241.9, "r²SCAN": -235.8, "PBEsol": -236.5, "LDA": -254.0, "HSE06": -230.3, "methods_agree_on_the_sign": "yes"}, "the rock salt phase's energy over the wurtzite phase's, in meV per formula unit": {"r²SCAN+rVV10": -455.6, "r²SCAN": -457.0, "PBEsol": -450.4, "LDA": -477.2, "HSE06": -457.5, "methods_agree_on_the_sign": "yes"}, "the zinc blende phase's energy over the wurtzite phase's, in meV per formula unit": {"r²SCAN+rVV10": 2.2, "r²SCAN": 2.3, "PBEsol": 1.6, "LDA": 1.1, "HSE06": 1.5, "methods_agree_on_the_sign": "too close to tell"}, "the wurtzite phase's gap, in eV": {"r²SCAN+rVV10": -0.52, "r²SCAN": -0.5, "PBEsol": -0.32, "LDA": -0.6, "HSE06": -0.51, "methods_agree_on_the_sign": "yes"}, "the wurtzite phase's last filled and first empty levels, in eV": {"HSE06": [0.14, -0.37]}}, "phases": {"wurtzite": {"search": "PET-MAD relaxed 51 starts, of which 51 kept this phase, and r²SCAN+rVV10 refined 2.", "r²SCAN+rVV10": {"a_A": 3.229, "c_A": 5.176, "c_over_a": 1.603, "mean_u": 0.3807, "least_and_most_buckling_of_a_column_A": [0.53, 0.68], "volume_per_cation_site_A3": 23.37, "by_element": {"Ga": {"coordination": 3.9, "bond_A": 1.947, "bader_charge_e": 1.65}, "Mg": {"coordination": 3.9, "bond_A": 2.053, "bader_charge_e": 1.7}, "Ti": {"coordination": 3.9, "bond_A": 1.924, "bader_charge_e": 2.04}, "N": {"coordination": 3.9, "bond_A": 1.957, "bader_charge_e": -1.73}}}, "r²SCAN": {"a_A": 3.235, "c_A": 5.188}, "PBEsol": {"a_A": 3.233, "c_A": 5.184}, "LDA": {"a_A": 3.203, "c_A": 5.137}, "gap_eV": {"r²SCAN+rVV10": 1.85, "r²SCAN": 1.86, "PBEsol": 1.57, "LDA": 1.53, "HSE06": 2.75}}, "layered hexagonal (held flat)": {"r²SCAN+rVV10": {"a_A": 3.381, "c_A": 4.504, "c_over_a": 1.332, "mean_u": 0.5, "least_and_most_buckling_of_a_column_A": [0.0, 0.0], "volume_per_cation_site_A3": 22.29, "by_element": {"Ga": {"coordination": 4.0, "bond_A": 1.978, "bader_charge_e": 1.7}, "Mg": {"coordination": 4.6, "bond_A": 2.097, "bader_charge_e": 1.71}, "Ti": {"coordination": 4.2, "bond_A": 1.973, "bader_charge_e": 2.06}, "N": {"coordination": 4.1, "bond_A": 1.993, "bader_charge_e": -1.76}}}, "r²SCAN": {"a_A": 3.383, "c_A": 4.528}, "PBEsol": {"a_A": 3.385, "c_A": 4.512}, "LDA": {"a_A": 3.356, "c_A": 4.465}, "gap_eV": {"r²SCAN+rVV10": 1.23, "r²SCAN": 1.23, "PBEsol": 0.96, "LDA": 0.93, "HSE06": 2.08}, "last_filled_and_first_empty_levels'_shifts_from_the_wurtzite_phase_eV": {"HSE06": [0.33, -0.34]}}, "rock salt": {"search": "PET-MAD relaxed 51 starts, of which 51 kept this phase, and r²SCAN+rVV10 refined 2.", "r²SCAN+rVV10": {"a_A": 4.235, "volume_per_cation_site_A3": 18.99, "by_element": {"Ga": {"coordination": 5.9, "bond_A": 2.109, "bader_charge_e": 1.74}, "Ti": {"coordination": 5.7, "bond_A": 2.071, "bader_charge_e": 2.1}, "Mg": {"coordination": 6.0, "bond_A": 2.169, "bader_charge_e": 1.72}, "N": {"coordination": 5.9, "bond_A": 2.111, "bader_charge_e": -1.8}}}, "r²SCAN": {"a_A": 4.244}, "PBEsol": {"a_A": 4.242}, "LDA": {"a_A": 4.203}, "gap_eV": {"r²SCAN+rVV10": 1.75, "r²SCAN": 1.78, "PBEsol": 1.47, "LDA": 1.43, "HSE06": 2.57}, "last_filled_and_first_empty_levels'_shifts_from_the_wurtzite_phase_eV": {"HSE06": [-0.07, -0.25]}}, "zinc blende": {"search": "PET-MAD relaxed 51 starts, of which 51 kept this phase, and r²SCAN+rVV10 refined 2.", "r²SCAN+rVV10": {"a_A": 4.538, "volume_per_cation_site_A3": 23.37, "by_element": {"Ga": {"coordination": 3.9, "bond_A": 1.949, "bader_charge_e": 1.64}, "Ti": {"coordination": 4.0, "bond_A": 1.923, "bader_charge_e": 2.03}, "Mg": {"coordination": 4.0, "bond_A": 2.05, "bader_charge_e": 1.69}, "N": {"coordination": 3.9, "bond_A": 1.958, "bader_charge_e": -1.71}}}, "r²SCAN": {"a_A": 4.548}, "PBEsol": {"a_A": 4.544}, "LDA": {"a_A": 4.502}, "gap_eV": {"r²SCAN+rVV10": 2.26, "r²SCAN": 2.28, "PBEsol": 1.95, "LDA": 1.93, "HSE06": 3.09}, "last_filled_and_first_empty_levels'_shifts_from_the_wurtzite_phase_eV": {"HSE06": [-0.31, 0.04]}}}, "r²SCAN+rVV10_structure_of_the_wurtzite_phase": {"cell_A": [[9.687, 0.0, 0.0], [0.0, 11.185, 0.0], [0.0, 0.0, 10.352]], "fractional_positions": {"Ga": "0.9959 0.9998 0.9986; 0.1683 0.2458 0.0031; 0.0042 0.1635 0.2512; 0.9972 0.0015 0.5037; 0.1677 0.2488 0.5042; 0.0010 0.1676 0.7501; 0.1654 0.4135 0.7463; 0.9941 0.6686 0.2534; 0.1659 0.9230 0.2513; 0.0003 0.4980 0.5057; 0.9956 0.6672 0.7450; 0.1672 0.9201 0.7484; 0.3302 0.1645 0.2531; 0.5006 0.4119 0.2543; 0.5006 0.2457 0.5060; 0.3340 0.5008 0.0018; 0.5036 0.7517 0.9922; 0.5023 0.9241 0.2538; 0.5083 0.7562 0.5041; 0.4995 0.9145 0.7520; 0.8344 0.2458 0.9972; 0.6656 0.1628 0.2528; 0.6666 0.9996 0.5033; 0.8339 0.2451 0.5027; 0.6650 0.1665 0.7473; 0.8312 0.4147 0.7467; 0.6631 0.4994 0.9957; 0.8307 0.9216 0.2533; 0.6694 0.4993 0.5044; 0.8323 0.7545 0.5041; 0.6677 0.6666 0.7505; 0.8345 0.9207 0.7542", "Mg": "0.1679 0.4128 0.2494; 0.3363 0.9987 0.9961; 0.3355 0.0009 0.5012; 0.3352 0.1640 0.7473; 0.5013 0.4156 0.7458; 0.3339 0.6699 0.7479; 0.6671 0.9996 0.9958; 0.8293 0.7544 0.9953", "Ti": "0.9994 0.4989 0.9953; 0.1637 0.7511 0.9986; 0.1634 0.7521 0.4985; 0.4992 0.2515 0.9983; 0.3360 0.6683 0.2433; 0.3315 0.4981 0.4997; 0.8347 0.4134 0.2481; 0.6690 0.6670 0.2487", "N": "0.9982 0.9988 0.1899; 0.1652 0.2425 0.1884; 0.0003 0.1664 0.4393; 0.1662 0.4201 0.4469; 0.0006 0.0027 0.6897; 0.1586 0.2528 0.6897; 0.0018 0.1681 0.9402; 0.1657 0.4181 0.9433; 0.9905 0.5042 0.1838; 0.1634 0.7486 0.1917; 0.9977 0.6646 0.4417; 0.1544 0.9095 0.4386; 0.9979 0.5001 0.6933; 0.1550 0.7530 0.6799; 0.0068 0.6592 0.9368; 0.1578 0.9080 0.9400; 0.3332 0.9978 0.1988; 0.5010 0.2497 0.1907; 0.3329 0.1765 0.4386; 0.5032 0.4183 0.4418; 0.3328 0.9896 0.6962; 0.5082 0.2467 0.6867; 0.3377 0.1775 0.9478; 0.4966 0.4181 0.9495; 0.3431 0.5063 0.1943; 0.5034 0.7492 0.1926; 0.3344 0.6685 0.4335; 0.5095 0.9130 0.4380; 0.3235 0.4981 0.6776; 0.5097 0.7491 0.6859; 0.3279 0.6679 0.9535; 0.5020 0.9076 0.9365; 0.6677 0.0015 0.1948; 0.8342 0.2508 0.1901; 0.6687 0.1670 0.4395; 0.8361 0.4150 0.4346; 0.6689 0.0000 0.6905; 0.8348 0.2501 0.6900; 0.6659 0.1781 0.9377; 0.8340 0.4166 0.9413; 0.6696 0.4976 0.1925; 0.8295 0.7505 0.1994; 0.6709 0.6646 0.4343; 0.8344 0.9174 0.4421; 0.6767 0.5043 0.6873; 0.8335 0.7521 0.6913; 0.6607 0.6592 0.9398; 0.8410 0.9216 0.9358"}}, "run_times": ["one phase's search with PET-MAD, and its r²SCAN+rVV10 relaxations in our DFT code, 6 runs (96 atoms): 104 to 214 s each on 8 vCPUs (AMD EPYC).", "one route's r²SCAN+rVV10 relaxations and elastic bands in our DFT code, with starts and steps from PET-MAD (96 atoms): 636 s on 8 vCPUs (AMD EPYC).", "r²SCAN+rVV10 single points in our DFT code, with a search for lower electronic states and Bader charges (96 atoms): 362 s on 16 vCPUs (AMD EPYC).", "the phases, bands and saddle relaxed again in r²SCAN, in our DFT code, with steps from PET-MAD (96 atoms): 676 s on 8 vCPUs (Intel Xeon).", "r²SCAN single points in our DFT code, with a search for lower electronic states (96 atoms): 644 s on 16 vCPUs (AMD EPYC).", "the phases, bands and saddle relaxed again in PBEsol, in our DFT code, with steps from PET-MAD (96 atoms): 327 s on 8 vCPUs (AMD EPYC).", "PBEsol single points in our DFT code, with a search for lower electronic states (96 atoms): 111 s on 16 vCPUs (AMD EPYC).", "the phases, bands and saddle relaxed again in LDA, in our DFT code, with steps from PET-MAD (96 atoms): 319 s on 8 vCPUs (AMD EPYC).", "LDA single points in our DFT code, with a search for lower electronic states (96 atoms): 75 s on 16 vCPUs (AMD EPYC).", "HSE06 single points in our DFT code, with a search for lower electronic states (96 atoms): 6,551 s on 16 vCPUs (Intel Xeon)."]}